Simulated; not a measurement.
{"material": "amorphous Sn₅₇In₃₂Ga₁₁ oxide", "family": "amorphous oxide semiconductors", "design": {"base": "Sn", "second": "Ga", "second_percent": 11, "third": "In", "third_percent": 32, "fourth": null, "fourth_percent": 0}, "nominal_atomic_percent": {"Ga": 3.95, "In": 11.49, "O": 64.09, "Sn": 20.47}, "method": "One cell of this glass, which learned potentials quenched from the melt and DFT then relaxed. One cell's values scatter about the glass's. Springs kept the hot anions from pairing. So fast a quench leaves more disorder than a real glass has, and the composition may really crystallise or unmix. VASP then calculated the cells in r²SCAN+rVV10 at one k-point, without spin. A cell counts as relaxed if no force is over 0.15 eV/Å. A learned potential proposes how the ions follow a strain or a field, and directions in which it slides are pinned. That can leave one cell's modulus a fifth too high. The moduli are Voigt's averages, an upper bound. Neighbours are counted within 1.32 times the cation's usual distance to its three nearest anions, and their means are over the cations. The mean bond length averages each kind of bond's median. The formation energy is from the elements' crystals and molecules, whose runs had their own cutoff and k-meshes, with no correction. The electrons' responses are plain r²SCAN's. ε∞ is from our DFT code, by perturbation theory on a 3×3×3 mesh, with the cells as VASP had relaxed them. The ions' part of κ is VASP's, with Born charges from a finite field at one k-point. The spectrum is VASP's, of independent electrons on a 3×3×3 mesh, with the empty bands raised by HSE06's shift. Tauc's line is fitted where α is 30,000 to 200,000 per cm, and no gap is given where it ends well below the cells' lowest transitions. The index is at 633 nm, from our DFT code's ε∞, with that spectrum's dispersion.", "check_against_measurements": {"summary": "Against measurements on dense films and bulk glasses of oxides and oxynitrides, this method's mean error, and its root-mean-square error in a change, were: density 1% low and 5% (45 cases); Young's modulus 18% low and 21% (29 cases); index 1% high and 3% (34 cases); dielectric constant κ 3% low and 37% (76 cases); Tauc gap 13% low and 23% (31 cases, and 1 with no value). Over amorphous materials of all sorts, they were 1% high and 2% for 50 bond lengths, and 1% high and 13% for 53 coordination numbers. No formation energy or thermal conductivity was compared. Those cases had ε∞ from VASP's finite field at one k-point, so the index and κ with our DFT code's ε∞ haven't been compared with measurements.", "properties": {"density": {"bar": "met", "least_change_taken_as_resolved": "12%"}, "Young's modulus": {"bar": "missed, with an error in a change of 21% (23% among films), against a bar of 11% and 64% for predicting no change", "least_change_taken_as_resolved": "26%"}, "refractive index": {"bar": "missed, with an error in a change of 4.1% among films, against a bar of 3.5% and 19% for predicting no change", "least_change_taken_as_resolved": "7%"}, "dielectric constant κ": {"bar": "missed, with an error in a change of 37% (45% among films), against a bar of 15% and 90% for predicting no change", "least_change_taken_as_resolved": "57%"}, "mean bond length": {"bar": "missed, with an error in a change of 2.7% among films, against a bar of 2% and 22% for predicting no change", "least_change_taken_as_resolved": "4%"}, "mean coordination number": {"bar": "missed, with an error in a change of 13% (15% among films), against a bar of 10% and 69% for predicting no change", "least_change_taken_as_resolved": "17%"}}}, "atoms_in_the_cell": {"Ga": 4, "In": 12, "O": 66, "Sn": 21}, "density_g_per_cm3": 6.588, "youngs_modulus_gpa": 129.037, "mean_coordination": 5.73, "mean_bond_length_angstrom": 2.084, "formation_energy_ev_per_atom": -1.778, "static_dielectric_constant": 14.738, "refractive_index": 2.145, "bulk_modulus_gpa": 115.572, "shear_modulus_gpa": 49.104, "electronic_dielectric_constant": 4.349, "hse06_gap_between_levels_at_gamma_ev": 2.342, "failures": [], "structure_from_the_learned_potential": {"cubic_cell_side_angstrom": 10.946, "positions_angstrom": {"Ga": [[2.031, 9.553, 6.675], [6.466, 8.447, 4.581], [6.742, 8.378, 10.371], [3.83, 10.167, 8.998]], "In": [[3.777, 2.777, 9.33], [5.636, 0.17, 0.682], [2.567, 3.824, 6.151], [6.67, 9.755, 7.565], [2.293, 0.37, 0.685], [3.768, 6.383, 3.919], [7.557, 6.366, 7.44], [3.543, 6.625, 7.714], [10.587, 0.806, 3.058], [6.881, 0.873, 3.76], [1.099, 5.238, 9.088], [4.261, 3.056, 2.864]], "O": [[4.207, 4.47, 10.664], [0.405, 10.263, 7.543], [1.733, 7.398, 1.273], [10.696, 6.588, 4.157], [9.36, 4.06, 0.362], [4.435, 6.736, 1.984], [1.352, 10.2, 2.6], [2.42, 9.784, 10.181], [3.943, 10.319, 1.66], [9.158, 3.515, 4.952], [0.416, 2.864, 3.28], [7.875, 5.031, 9.207], [9.378, 5.566, 6.653], [0.618, 4.658, 5.607], [2.871, 2.15, 1.581], [2.417, 7.968, 3.704], [1.317, 6.75, 7.625], [4.376, 0.777, 10.123], [6.766, 9.362, 1.059], [6.597, 4.465, 0.81], [3.393, 8.763, 7.633], [8.371, 2.66, 7.563], [8.534, 1.87, 2.894], [5.981, 1.919, 2.0], [5.809, 0.596, 6.918], [10.202, 0.693, 5.036], [0.242, 1.388, 1.014], [9.309, 10.549, 1.737], [10.136, 1.407, 9.271], [6.691, 4.678, 6.365], [5.492, 6.179, 8.218], [0.798, 8.648, 5.567], [5.554, 9.456, 9.302], [1.959, 1.836, 9.856], [7.41, 9.865, 3.866], [5.93, 3.133, 9.056], [0.096, 5.124, 1.988], [10.503, 3.971, 8.627], [2.778, 4.419, 8.188], [10.178, 7.898, 1.628], [4.884, 0.25, 4.162], [6.473, 2.45, 5.046], [2.705, 6.815, 9.855], [10.74, 9.534, 10.162], [8.051, 1.875, 10.85], [9.669, 8.126, 6.948], [8.345, 4.725, 2.886], [1.593, 4.539, 0.025], [2.828, 4.676, 2.48], [0.854, 2.385, 6.816], [4.712, 8.343, 4.313], [8.05, 7.016, 0.867], [2.89, 0.335, 7.664], [5.633, 4.804, 3.424], [6.794, 8.079, 6.317], [8.618, 10.403, 7.181], [7.837, 7.933, 8.905], [7.254, 7.319, 3.302], [5.768, 6.853, 10.834], [3.301, 2.525, 4.657], [2.661, 10.547, 5.217], [8.224, 10.233, 9.901], [4.269, 2.635, 7.065], [3.442, 5.701, 5.771], [10.751, 6.73, 10.03], [9.829, 9.056, 3.874]], "Sn": [[3.448, 9.746, 3.502], [7.255, 4.24, 4.543], [0.023, 6.759, 6.155], [3.071, 5.851, 0.737], [6.346, 2.694, 7.125], [9.438, 9.193, 8.659], [8.416, 8.822, 2.306], [1.274, 8.165, 10.45], [0.602, 8.244, 3.055], [8.841, 3.235, 9.478], [7.844, 3.096, 1.525], [10.099, 3.559, 6.703], [10.001, 9.856, 5.754], [4.012, 0.983, 5.86], [1.24, 3.323, 1.522], [9.799, 6.062, 0.716], [9.579, 0.383, 10.902], [5.944, 5.073, 9.824], [10.426, 4.597, 3.796], [6.374, 6.211, 1.819], [0.973, 1.107, 8.317]]}}, "structure_relaxed_by_dft": {"cubic_cell_side_angstrom": 10.947, "positions_angstrom": {"Ga": [[2.034, 9.55, 6.681], [6.473, 8.443, 4.596], [6.739, 8.357, 10.381], [3.832, 10.171, 9.001]], "In": [[3.767, 2.779, 9.344], [5.647, 0.165, 0.665], [2.573, 3.83, 6.15], [6.664, 9.773, 7.575], [2.289, 0.363, 0.698], [3.765, 6.382, 3.924], [7.556, 6.363, 7.455], [3.547, 6.622, 7.723], [10.58, 0.812, 3.061], [6.88, 0.872, 3.754], [1.097, 5.238, 9.09], [4.261, 3.061, 2.848]], "O": [[4.21, 4.46, 10.687], [0.401, 10.263, 7.557], [1.727, 7.406, 1.271], [10.696, 6.594, 4.156], [9.366, 4.049, 0.361], [4.436, 6.747, 1.993], [1.354, 10.204, 2.586], [2.408, 9.789, 10.177], [3.955, 10.315, 1.65], [9.169, 3.52, 4.947], [0.414, 2.87, 3.277], [7.879, 5.022, 9.217], [9.372, 5.57, 6.642], [0.628, 4.668, 5.608], [2.866, 2.153, 1.576], [2.415, 7.969, 3.704], [1.313, 6.77, 7.637], [4.378, 0.78, 10.118], [6.778, 9.361, 1.062], [6.603, 4.468, 0.818], [3.406, 8.759, 7.639], [8.369, 2.657, 7.559], [8.543, 1.87, 2.896], [5.985, 1.921, 1.993], [5.809, 0.6, 6.901], [10.216, 0.698, 5.045], [0.229, 1.4, 1.011], [9.304, 10.555, 1.738], [10.14, 1.417, 9.276], [6.693, 4.682, 6.367], [5.494, 6.167, 8.228], [0.802, 8.648, 5.568], [5.557, 9.454, 9.317], [1.954, 1.828, 9.868], [7.418, 9.867, 3.879], [5.927, 3.124, 9.057], [0.096, 5.131, 1.977], [10.499, 3.978, 8.621], [2.779, 4.417, 8.19], [10.163, 7.891, 1.636], [4.884, 0.257, 4.154], [6.497, 2.456, 5.041], [2.705, 6.815, 9.86], [10.729, 9.529, 10.171], [8.046, 1.869, 10.853], [9.672, 8.124, 6.951], [8.361, 4.729, 2.883], [1.602, 4.533, 0.018], [2.821, 4.682, 2.49], [0.858, 2.39, 6.819], [4.714, 8.347, 4.313], [8.036, 7.01, 0.857], [2.89, 0.334, 7.659], [5.645, 4.802, 3.424], [6.792, 8.079, 6.339], [8.614, 10.404, 7.175], [7.853, 7.922, 8.923], [7.264, 7.315, 3.31], [5.75, 6.841, 10.84], [3.315, 2.538, 4.649], [2.667, 10.543, 5.212], [8.22, 10.253, 9.884], [4.266, 2.635, 7.064], [3.444, 5.712, 5.781], [10.748, 6.731, 10.033], [9.839, 9.07, 3.874]], "Sn": [[3.453, 9.746, 3.495], [7.267, 4.249, 4.546], [0.024, 6.762, 6.156], [3.074, 5.853, 0.744], [6.343, 2.694, 7.122], [9.434, 9.196, 8.656], [8.418, 8.828, 2.314], [1.276, 8.164, 10.446], [0.602, 8.246, 3.049], [8.844, 3.224, 9.475], [7.847, 3.092, 1.525], [10.102, 3.56, 6.698], [10.005, 9.86, 5.756], [4.008, 0.989, 5.849], [1.226, 3.316, 1.509], [9.787, 6.06, 0.711], [9.578, 0.38, 10.899], [5.945, 5.062, 9.835], [10.439, 4.604, 3.791], [6.372, 6.211, 1.826], [0.977, 1.109, 8.319]]}}, "run_times": ["r²SCAN response to a field in our DFT code, 4 runs (103 atoms): 31 to 38 s each on one H100."]}